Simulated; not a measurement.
{"formula": "Y2MnSnO6", "space_group": "R3", "property": "electronic permittivity and Born charges", "method": {"name": "HSE06 perturbation theory, with the ions held, on the structure from r²SCAN+U (U = 1.7 eV on Mn), in its magnetic order and averaged over that order's domains", "program": "dft", "known_error": "In our tests of HSE06 on 15 magnetic insulators, beside four in which it gave no value or didn't finish, the electronic permittivity was typically 6% from the measured one, and no crystal's mean error was much over 10%, except in two compounds of Eu, whose values were 20 and 51% too high."}, "notes": ["The indices and the reflectance, at normal incidence, hold well below the gap and above the vibrations, and the polarisability is by Clausius and Mossotti's relation. A single permittivity is a mean over directions, and the single index and the reflectance follow from the mean electronic permittivity. The principal indices are listed lowest first, and the birefringence is their spread.", "Tensors have x along a and y in the plane of a and b, and a Born tensor is that of the atom at its site's listed position, with a row for each direction of the field. An element's sites are numbered in the structure's order.", "The structure's stability wasn't tested in HSE06.", "The values leave out spin–orbit coupling.", "The remaining notes are on the crystal's structure and ground state.", "In our tests on oxides of divalent Mn or Ni, the gap in r²SCAN with a U was mostly too narrow, by up to 1.8 eV.", "r²SCAN+U can choose the wrong magnetic order, or give one to a crystal that really has none."], "structure": {"cell": {"a": 5.591, "c": 14.542}, "sites": [["Y", "3a", 0, 0, 0], ["Y", "3a", 0, 0, 0.4978], ["Mn", "3a", 0, 0, 0.2219], ["Sn", "3a", 0, 0, 0.7125], ["O", "9b", 0.05, 0.3446, 0.7791], ["O", "9b", 0.0592, 0.689, 0.283]], "relaxed_in": "r²SCAN+U (U = 1.7 eV on Mn)", "starting_structure": "a calculated one from the Alexandria database"}, "values": {"electronic_permittivity": 3.86, "refractive_index": 1.96, "principal_refractive_indices": [1.934, 1.979, 1.979], "birefringence": 0.044, "reflectance_below_the_gap": 0.106, "electronic_polarisability_Å3_per_formula_unit": 15.3, "electronic_permittivity_tensor": [[3.92, 0, 0], [0, 3.92, 0], [0, 0, 3.74]], "born_charges_e": [{"site": "Y1", "mean": 3.74, "tensor": [[3.98, 0.08, 0], [-0.08, 3.98, 0], [0, 0, 3.26]]}, {"site": "Y2", "mean": 3.81, "tensor": [[3.83, 0.05, 0], [-0.05, 3.83, 0], [0, 0, 3.78]]}, {"site": "Mn", "mean": 2.42, "tensor": [[2.46, -0.11, 0], [0.11, 2.46, 0], [0, 0, 2.32]]}, {"site": "Sn", "mean": 3.99, "tensor": [[4.03, 0.04, 0], [-0.04, 4.03, 0], [0, 0, 3.92]]}, {"site": "O1", "mean": -2.32, "tensor": [[-2.35, -0.02, 0.47], [0.05, -2.44, -0.19], [0.56, -0.27, -2.17]]}, {"site": "O2", "mean": -2.33, "tensor": [[-2.57, -0.13, 0.02], [-0.16, -2.17, 0.38], [-0.03, 0.44, -2.25]]}]}, "ground_state": {"method": "r²SCAN+U", "program": "dft", "energy_above_hull_meV_per_atom": 59, "magnetic_order": "antiferromagnetic"}, "run_times": {"this_property": ["HSE06 single point (20 atoms, 18 k-points, spin-polarised): 25 s on 16 vCPUs (AMD EPYC).", "HSE06 DFPT permittivity and Born charges with their ground state (20 atoms, 18 k-points, further k-points of its own for the field's response, spin-polarised): 7.6 min on 32 vCPUs (Intel Xeon).", "Together these used 4.2 vCPU-hours."]}}